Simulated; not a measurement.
{"formula": "Cd2ZnTe2Se", "space_group": "Cmc2_1", "property": "point defect", "of": {"defect": "Te on Se's site"}, "method": {"name": "r²SCAN+rVV10 supercell at one k-point, searched from several starting structures in PBEsol, corrected for its size, and set against HSE06's band edges", "program": "VASP 6.6.1, with our DFT code for the band edges and the permittivity, and pydefect 0.10.1 for the correction", "known_error": "This sort of defect wasn't checked systematically, but donors' levels deeper than 0.1 eV were 0.4 eV from measured ones on average, and anion vacancies' 0.6 eV; formation energies were 0.5 eV off for Schottky and Frenkel pairs, nearly all in halides, and a like calculation of neutral oxygen vacancies was 0.8 eV off."}, "notes": ["Charges from +2 to −2 were calculated, in a supercell of 48 atoms whose images lie 10.4 Å apart. There, at one mean-value k-point, away from Γ, VASP relaxed 13 defect structures with PBEsol, and then, with r²SCAN+rVV10, the best at each charge that the defect held. A relaxation stops, often at its first step in the second functional, once it is predicted to gain under 4 meV more in the first or 8 meV in the second, and that gain is counted. One that runs out of steps may have up to 50 meV left. The size correction (after Kumagai and Oba) uses a static permittivity of 10.0 to 10.5 by axis.", "An electron that might trap itself beside it wasn't sought. Only the nearest neighbours are listed, so longer bonds may be left out.", "The remaining notes are on the crystal's structure and ground state.", "The gap in r²SCAN+rVV10 is typically 20 to 30% too narrow, by our tests.", "With spin–orbit coupling a gap in r²SCAN+rVV10 is usually too narrow, so it needn't be nearer the real one than the gap without."], "values": {"host_band_gap_eV": 1.75, "stable_charges": [0], "transition_levels": [], "formation_energy_with_fermi_level_at_valence_band_top_eV": {"0": -0.07}, "formation_energy_with_fermi_level_in_mid_gap_eV": -0.07, "growth_for_these_energies": {"favours_the_defect": "most", "chemical_potentials_from_elements_at_0_K_eV": {"Te": 0.0, "Se": -0.59}, "in_equilibrium_with": ["the phases into which the crystal would decompose, in its place", "solid ZnSe from the Materials Project", "solid ZnTe from the Materials Project"]}, "opposite_growth": {"chemical_potentials_from_elements_at_0_K_eV": {"Te": 0.0, "Se": -0.42}, "in_equilibrium_with": ["the phases into which the crystal would decompose, in its place", "solid CdTe from the Materials Project", "solid CdSe from the Materials Project"], "adds_to_formation_energy_eV": 0.17}}, "structure": {"cell": {"a": 13.283, "b": 7.594, "c": 7.158}, "sites": [["Cd", "8b", 0.1564, 0.1779, 0], ["Zn", "4a", 0, 0.3558, 0.4768], ["Te", "8b", 0.1562, 0.1794, 0.6063], ["Se", "4a", 0, 0.3562, 0.1321]], "relaxed_in": "r²SCAN+rVV10", "starting_structure": "a calculated one from the Alexandria database"}, "ground_state": {"method": "r²SCAN+rVV10", "program": "our DFT code", "energy_above_hull_meV_per_atom": 30, "magnetic_order": "none"}, "notes_on_the_results": {"notes": ["Aligned by the mean electrostatic potential, HSE06's valence-band top lies 0.24 eV below r²SCAN+rVV10's, and its conduction-band bottom 0.20 eV above r²SCAN+rVV10's, whose gap is 1.31 eV with the supercell's settings. These values leave out spin–orbit coupling, which narrows the ground state's gap by 0.20 eV. Unless it is said below, a deep level stays put while those edges move, so its depth changes by that edge's shift.", "The defect is neutral at every Fermi level, with no level in the gap.", "At a charge of 0, it has 2 Zn at 2.60 Å and 2 Cd at 2.78 Å, where Se had 2 Zn at 2.46 Å and 2 Cd at 2.65 Å.", "These energies put the crystal 30 meV per atom above its competing phases of other formulas, which is within the functional's error, so it is taken as level with them, which narrows the chemical potentials' range or fixes them.", "When neutral it costs about nothing, so it mixes freely with the host."]}, "run_times": {"this_property": ["Our DFT code, r²SCAN single point, 2 runs (12 atoms): 11 s (36 k-points) and 20 s (120 k-points) on 4 vCPUs (AMD EPYC 9R45).", "Our DFT code, r²SCAN single point with band energies, 3 runs (12 atoms): from 31 s (64 k-points, bands at 4 k-points) to 43 s (36 k-points, bands at 51 k-points) on 4 vCPUs (Intel Xeon), summing to 1.9 min.", "Our DFT code, HSE06 single point (12 atoms, 48 k-points): 3.2 min on 16 vCPUs (AMD EPYC).", "Our DFT code, r²SCAN DFPT Γ-point phonons, permittivity and Born charges with their ground state (12 atoms, 72 k-points, 6×6×6 k-mesh for the density and further k-points of its own for the field's response): 3.8 min on 16 vCPUs (Intel Xeon).", "pydefect, finite-size charge corrections, 11 runs: 2 s each on 4 vCPUs (Intel Xeon), summing to 22 s.", "Its runs, timed or not, include those on the perfect crystal, and any on an element, but not those behind its hull of competing phases."]}}